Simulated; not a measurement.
{"formula": "ZrNbMn2", "space_group": "P4/mmm", "property": "plasma frequency and Fermi velocity", "method": {"name": "r²SCAN", "program": "The DFT code and BoltzTraP2 26.3.1", "known_error": "In our tests on 28 metals, its plasma frequencies missed the measured ones by 13% in the median and were mostly too high, most of all in the magnets Fe and FeSn, at 1.7 and 2.6 times the measured."}, "notes": ["BoltzTraP2 interpolated the bands from 660 irreducible k-points. The sums over the Fermi surface are at 300 K, without spin–orbit coupling. The plasma frequency is Drude's, unscreened. All electrons are taken to have one mean free path λ, which isn't calculated. Correlations that make electrons heavier are left out.", "These are the figures of the magnetic order that is given, and can change much with that order.", "The remaining notes are on the crystal's structure and ground state.", "r²SCAN can give a metal moments that are too large, or that the real one lacks, and can choose the wrong order.", "r²SCAN's large moments on Mn made several metals' volumes over 5% too large in our tests."], "caution": "The crystal's structure or ground state is in some doubt; see the notes after the results.", "structure": {"cell": {"a": 3.185, "c": 6.861}, "sites": [["Zr", "1a", 0, 0, 0], ["Nb", "1b", 0, 0, 0.5], ["Mn", "2h", 0.5, 0.5, 0.2875]], "relaxed_in": "r²SCAN", "starting_structure": "a calculated one from the Alexandria database"}, "values": {"plasma_frequency_eV": 4.76, "rms_fermi_velocity_1e5_m_per_s": 4.08, "resistivity_times_mean_free_path_1e-16_ohm_m2": 9.59, "lowest_plasma_frequency_eV": 3.58, "highest_plasma_frequency_eV": 5.25, "resistivity_times_mean_free_path_along_best_axis_1e-16_ohm_m2": 8.09, "resistivity_times_mean_free_path_along_worst_axis_1e-16_ohm_m2": 15.3, "spin_polarisation_of_current_percent": 9}, "ground_state": {"method": "r²SCAN", "program": "dft", "energy_above_hull_meV_per_atom": 157, "magnetic_order": "ferrimagnetic"}, "notes_on_the_results": {"notes": ["The plasma frequency is 5.25 eV in the ab plane and 3.58 along c, with a root mean square of 4.76.", "The resistivity times λ is 8.09 × 10⁻¹⁶ Ω m² in the ab plane and 15.3 along c, with a harmonic mean of 9.59.", "The mean plasma frequency is 3.52 eV for the majority spin and 3.21 eV for the minority spin, which add in squares. In these sums the two spins have 0.33 and 0.57 states per eV and atom, with root-mean-square velocities of 4.99 and 3.46 × 10⁵ m/s. With one relaxation time, the current's spin polarisation is 9%, in favour of the majority spin.", "The remaining notes are on the crystal's structure and ground state.", "Another structure of this formula, one built by analogy with a form of ZrNbTc₂, in space group I4/mmm, lies 30 meV per atom below the crystal."]}, "run_times": {"this_property": ["r²SCAN single point with band energies, 5 runs (4 atoms, 3,072 k-points, spin-polarised): from 10 s (bands at 270 k-points) to 16 s (bands at 660 k-points) on 16 vCPUs (AMD EPYC), summing to 60 s.", "BoltzTraP2, band interpolation and Boltzmann transport, 3 runs (4 atoms, 10 bands): from 7 s (108 irreducible k-points) to 13 s (660 irreducible k-points) on 4 vCPUs (AMD EPYC), summing to 30 s.", "Together these used 18 vCPU-minutes."]}}